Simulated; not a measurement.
{"formula": "SrMg10Pd2", "space_group": "Fmmm", "property": "relaxed structure and formation energy", "method": {"name": "r²SCAN", "program": "dft", "known_error": "On alloys and other crystals with few anions or none in our tests, it missed measured formation enthalpies by 0.05 eV per atom and volumes by 1.5% on average. Its competing phases and elements may have used any of our builds. Put on one zero, their energies agreed within 0.13 meV per atom in nine of ten, but about one magnetic run in fifty ended in another state."}, "notes": ["A learned potential took the relaxation's first steps, and DFT finished it. No distortion of lower symmetry was looked for, except any that an order of spins or orbitals brings, so the crystal may be unstable against one.", "The hull is built from a list of measured and predicted phases of these elements, in the same method. Most of those were relaxed by a learned potential and then loosely by DFT, which in a few left the potential's cell as it was.", "In our tests the cohesive energies of 22 transition metals missed by 0.4 eV per atom on average, and a compound carries its elements' errors in proportion.", "The states at the Fermi level are averaged over about 0.1 eV.", "A label such as Mg1 counts that element's sites, in the structure's order.", "The formation energy is relative to fcc Sr (ferromagnetic in r²SCAN, unlike the real metal; the moments lower that metal by about 8 meV per Sr atom), hcp Mg and fcc Pd (ferromagnetic in r²SCAN, unlike the real metal; the moments lower that metal by about 10 meV per Pd atom).", "Our list of phases has no other structure of this formula, so none was compared."], "values": {"formation_energy_eV_per_atom": -0.245, "energy_above_hull_meV_per_atom": 48, "cohesive_energy_eV_per_atom": 2.33, "band_gap_eV": 0.0, "states_at_fermi_level_per_eV_per_atom": 0.46, "unenhanced_sommerfeld_coefficient_mJ_per_K2_per_mol_of_atoms": 1.09, "density_g_per_cm3": 3.1, "volume_Å3_per_atom": 22.37, "magnetic_order": "none", "dimensions_of_bonding": 3, "is_polar": false, "nearest_neighbours_Å": {"Mg–Pd": 2.78, "Mg–Mg": 2.88, "Sr–Mg": 3.46}, "neighbours": {"Sr": "16 Mg (4 at 3.46, 8 at 3.68 and 4 at 3.74 Å)", "Mg1": "10 Mg (2 at 2.88, 4 at 3.03 and 4 at 3.28 Å) and 2 Sr at 3.74 Å [icosahedron]", "Mg2": "2 Pd at 2.78 Å, 8 Mg at 2.89 to 3.53 Å and 2 Sr at 3.68 Å [distorted icosahedron]", "Mg3": "2 Pd at 2.82 Å, 9 Mg at 2.97 to 3.49 Å and 1 Sr at 3.46 Å", "Pd": "8 Mg (4 at 2.78 and 4 at 2.82 Å) and 2 Pd at 2.88 Å"}, "shortest_distances_of_other_pairs_Å": {"Sr–Pd": 3.93}, "lowest_mixture_of_other_formulas": [{"formula": "Mg26Pd7", "space_group": "Fm-3", "share_of_atoms": 0.725, "formation_energy_eV_per_atom": -0.366, "structure_is_by_analogy": true}, {"formula": "SrMg2", "space_group": "P6_3/mmc", "share_of_atoms": 0.159, "formation_energy_eV_per_atom": -0.111, "structure_is_from": "the Materials Project"}, {"formula": "Sr6Mg23", "space_group": "Fm-3m", "share_of_atoms": 0.116, "formation_energy_eV_per_atom": -0.082, "structure_is_from": "the Materials Project"}], "energy_above_that_mixture_meV_per_atom": 48}, "structure": {"cell": {"a": 5.767, "b": 13.806, "c": 14.607}, "sites": [["Sr", "4a", 0, 0, 0], ["Mg", "8e", 0.25, 0.25, 0], ["Mg", "16m", 0, 0.1048, 0.3792], ["Mg", "16m", 0, 0.1601, 0.1826], ["Pd", "8d", 0.25, 0, 0.25]], "relaxed_in": "r²SCAN", "before_relaxation": {"source": "a calculated one from the Alexandria database", "space_group": "Fmmm", "cell": {"a": 5.769, "b": 13.726, "c": 14.913}, "sites": [["Sr", "4a", 0, 0, 0], ["Mg", "8e", 0.25, 0.25, 0], ["Mg", "16m", 0, 0.1057, 0.3782], ["Mg", "16m", 0, 0.1601, 0.1821], ["Pd", "8d", 0.25, 0, 0.25]]}}, "notes_on_the_results": {"notes": ["No moments survive from a start with parallel spins."]}, "run_times": {"relaxation_and_ground_state": ["The learned potential PET-MAD, first guess at the structure, which DFT may not use (13 atoms): 10 s on 4 vCPUs (AMD EPYC).", "r²SCAN single point, 3 runs (13 atoms): from 11 s (108 k-points, light settings) to 29 s (108 k-points, spin-polarised, light settings) on 4 vCPUs (AMD EPYC), summing to 64 s.", "r²SCAN single point (13 atoms, 320 k-points): 10 s on 16 vCPUs (AMD EPYC).", "r²SCAN relaxation, 2 runs (13 atoms): 12 s (160 k-points, 5 steps) and 14 s (320 k-points, 4 steps) on 16 vCPUs (AMD EPYC).", "r²SCAN single point with band energies (13 atoms, 160 k-points, bands at 136 k-points): 14 s on 16 vCPUs (AMD EPYC).", "Together these used 18 vCPU-minutes."]}}